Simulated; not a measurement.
{"formula": "C13H11N", "space_group": "P2_1", "property": "orbital make-up of the electronic states", "method": {"name": "r²SCAN+rVV10, with Löwdin's projections of the states", "program": "our DFT code", "known_error": "In our tests on 61 crystals, our DFT code and VASP agreed within 0.05 eV on a centre and 1 point on a share nine times in ten, but another choice of orbitals often changes a share by 10 to 60% of itself, and typically moves a centre by 0.1 eV, or by 0.3 for an early metal's d and 0.7 for a metal's p."}, "notes": ["Our DFT code projects the states on free atoms' orbitals, made orthogonal by Löwdin's method, and our own script averages over energy, so counts and shares are approximate.", "A shell's centre is the mean energy of the middle 80% of its filled states, over all its element's atoms, and its marks are the means around their 10% and 90% points. Its count includes its share of the bonds, so a formally empty shell has one too.", "Energies are from the valence-band top, and states are counted down to −12 eV. A shell may have gaps between its marks, so its centre is a mean and needn't be a level. Weight in a distant band can pull a mark far out, and the centre too.", "The shares of the highest filled and the lowest empty state are means over any states that are degenerate with them. Those within 0.3 eV can differ, since a flatter band nearby can outweigh that state.", "The rest of the states lies in shells that aren't named, such as most elements' outer s, or in no orbital, as between the atoms.", "The remaining notes are on the crystal's structure and ground state.", "In a crystal of molecules, the gap in r²SCAN+rVV10 was typically 35 to 45% narrower than by G₀W₀ in our tests."], "caution": "Some of these results are doubtful; see the notes after them.", "values": {"filled_shells": {"C 2p": {"electrons_per_atom": 2.8, "centre_eV": -5.26, "lower_mark_eV": -9.8, "upper_mark_eV": -1.5}, "H 1s": {"electrons_per_atom": 0.7, "centre_eV": -6.32, "lower_mark_eV": -10.2, "upper_mark_eV": -3.6}, "N 2p": {"electrons_per_atom": 3.7, "centre_eV": -6.39, "lower_mark_eV": -11.1, "upper_mark_eV": -0.6}}, "shares_within_0.3_eV_of_the_valence_band_top_percent": {"C 2p": 66, "N 2p": 28, "H 1s": 4, "the rest": 2}, "shares_within_0.3_eV_of_the_conduction_band_bottom_percent": {"C 2p": 87, "H 1s": 5, "the rest": 8}, "shares_of_the_highest_filled_state_percent": {"C 2p": 65, "N 2p": 30, "H 1s": 3, "the rest": 2}, "shares_of_the_lowest_empty_state_percent": {"C 2p": 86, "H 1s": 5, "the rest": 8}}, "structure": {"cell": {"a": 7.625, "b": 5.705, "c": 10.362, "beta": 106.23}, "sites": [["C", "2a", 0.0148, 0, 0.1859], ["C", "2a", 0.0642, 0.2842, 0.7972], ["C", "2a", 0.0785, 0.6482, 0.9168], ["C", "2a", 0.1536, 0.7275, 0.4202], ["C", "2a", 0.1956, 0.6074, 0.5426], ["C", "2a", 0.2008, 0.0604, 0.2756], ["C", "2a", 0.2312, 0.2179, 0.8857], ["C", "2a", 0.2383, 0.9426, 0.4104], ["C", "2a", 0.2456, 0.5838, 1.0046], ["C", "2a", 0.3206, 0.3667, 0.9891], ["C", "2a", 0.3199, 0.7011, 0.6553], ["C", "2a", 0.3594, 0.0358, 0.525], ["C", "2a", 0.4014, 0.9169, 0.6471], ["H", "2a", 0.0174, 0.8155, 0.929], ["H", "2a", 0.048, -0.0022, 0.6754], ["H", "2a", 0.1303, 0.4405, 0.5485], ["H", "2a", 0.2172, 0.2503, 0.287], ["H", "2a", 0.2895, 0.0493, 0.8728], ["H", "2a", 0.3051, 1.0049, 0.2267], ["H", "2a", 0.3156, 0.702, 0.0843], ["H", "2a", 0.3506, 0.6047, 0.7493], ["H", "2a", 0.4239, 0.2027, 0.5175], ["H", "2a", 0.4499, 0.3113, 0.0567], ["H", "2a", 0.4994, 0.9913, 0.734], ["N", "2a", 0.0248, 0.6377, 0.3081]], "relaxed_in": "r²SCAN+rVV10", "starting_structure": "a measured one from the Crystallography Open Database"}, "ground_state": {"method": "r²SCAN+rVV10", "program": "our DFT code", "energy_above_hull_meV_per_atom": 137, "magnetic_order": "none"}, "notes_on_the_results": {"notes": ["What a shell has below the lowest energy that is counted, as in the 2s bands of N, O and F, is left out, so its count can be short. That limit may run through a band here, so the marks and centres of H 1s and N 2p may depend on it.", "The remaining notes are on the crystal's structure and ground state.", "Its volume ends 8% smaller than in the measured structure from which it began. The calculation leaves out thermal and zero-point expansion."]}, "run_times": {"this_property": ["Our DFT code, r²SCAN+rVV10 single point with density of states (50 atoms, 60 k-points, 480-point k-mesh for the density of states): 3.5 min on 16 vCPUs (Intel Xeon)."]}}